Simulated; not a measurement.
{"formula": "K5Na(S2O6)2Cl2", "space_group": "P4/mnc", "property": "effective masses", "method": {"name": "r²SCAN without spin–orbit coupling or phonons, as the bare bands' conductivity masses, averaged over each edge's carriers at 300 K", "program": "The DFT code and BoltzTraP2 26.3.1", "known_error": "We have no test on bands as narrow as its holes', whose masses depend strongly on the functional, and whose real carriers often hop as small polarons, while in our tests the electrons' masses of 12 semiconductors were 8% off HSE06's."}, "notes": ["A carrier's mass is the harmonic mean over directions.", "The distance to the next band is the least at one k-point, among the states within 0.1 eV of the edge.", "Coordinates of k are in the reciprocal axes of the conventional cell.", "The remaining notes are on the crystal's structure and ground state.", "The gap in r²SCAN is typically 20 to 30% too narrow, by our tests."], "caution": "Some of these results are doubtful; see the notes after them.", "structure": {"cell": {"a": 8.511, "c": 11.563}, "sites": [["K", "2a", 0, 0, 0], ["K", "8g", 0.1843, 0.6843, 0.25], ["Na", "2b", 0, 0, 0.5], ["S", "8h", 0.1039, 0.4288, 0], ["Cl", "4e", 0, 0, 0.2644], ["O", "8h", 0.2299, 0.5451, 0], ["O", "16i", 0.0926, 0.3355, 0.1058]], "relaxed_in": "r²SCAN", "starting_structure": "a calculated one from the Materials Project"}, "values": {"electron_mass_mₑ": 1.8, "electron_masses_by_direction_mₑ": {"in the ab plane": 4.4, "along c": 0.82}, "electron_density_of_states_mass_mₑ": 4.1, "effective_density_of_conduction_states_at_300_K_per_cm3": 2.1e+20, "conduction_bottom_at": "near k = (0.11, 0.11, 0)", "distance_to_the_next_conduction_band_eV": 0.02, "hole_mass_mₑ": 13, "hole_masses_by_direction_mₑ": {"in the ab plane": 9.9, "along c": 33}, "hole_density_of_states_mass_mₑ": 19, "effective_density_of_valence_states_at_300_K_per_cm3": 2e+21, "valence_top_at": "near k = (0.11, 0.11, 0)", "distance_to_the_next_valence_band_eV": 0.0}, "ground_state": {"method": "r²SCAN", "program": "dft", "energy_above_hull_meV_per_atom": 18, "magnetic_order": "none"}, "notes_on_the_results": {"notes": ["Two bands meet at the valence top, to within 5 meV.", "HSE06 puts the conduction bottom at Γ, so the electrons' masses may differ from these.", "HSE06 puts the valence top at Γ, so the holes' masses may differ from these."]}, "run_times": {"this_property": ["r²SCAN single point with band energies, 6 runs (48 atoms, 18 k-points): from 22 s (bands at 15 k-points) to 2.2 min (bands at 320 k-points) on 16 vCPUs (AMD EPYC), summing to 7.8 min.", "r²SCAN single point with band energies (48 atoms, 18 k-points, bands at 1 k-point): 27 s on 4 vCPUs (AMD EPYC).", "BoltzTraP2, band interpolation and Boltzmann transport (48 atoms, 20 bands, 359 irreducible k-points): 7 s on 4 vCPUs (AMD EPYC).", "Together these used 2.1 vCPU-hours."]}}